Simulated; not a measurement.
{"formula": "SrLaAg2", "space_group": "Fm-3m", "property": "plasma frequency and Fermi velocity", "method": {"name": "r²SCAN", "program": "The DFT code and BoltzTraP2 26.3.1", "known_error": "In our tests on 28 metals, its plasma frequencies missed the measured ones by 13% in the median and were mostly too high, most of all in the magnets Fe and FeSn, at 1.7 and 2.6 times the measured."}, "notes": ["BoltzTraP2 interpolated the bands from 165 irreducible k-points. The sums over the Fermi surface are at 300 K, without spin–orbit coupling. The plasma frequency is Drude's, unscreened. All electrons are taken to have one mean free path λ, which isn't calculated. Correlations that make electrons heavier are left out."], "caution": "The crystal's structure or ground state is in some doubt; see the notes after the results.", "values": {"plasma_frequency_eV": 4.21, "rms_fermi_velocity_1e5_m_per_s": 4.89, "resistivity_times_mean_free_path_1e-16_ohm_m2": 14.3}, "structure": {"cell": {"a": 7.673}, "sites": [["Sr", "4a", 0, 0, 0], ["La", "4b", 0.5, 0.5, 0.5], ["Ag", "8c", 0.25, 0.25, 0.25]], "relaxed_in": "r²SCAN", "starting_structure": "a calculated one from the Alexandria database"}, "ground_state": {"method": "r²SCAN", "program": "dft", "energy_above_hull_meV_per_atom": 34, "magnetic_order": "none"}, "notes_on_the_results": {"notes": ["On their own k-mesh, these sums have 0.80 states per eV and atom at the Fermi level.", "The remaining notes are on the crystal's structure and ground state.", "Another structure of this formula, one from Alexandria in space group P4/mmm, lies 13 meV per atom below the crystal."]}, "run_times": {"this_property": ["r²SCAN single point with band energies, 5 runs (4 atoms, 432 k-points): from 8 s (bands at 35 k-points) to 29 s (bands at 320 k-points) on 4 vCPUs (Intel Xeon), summing to 98 s.", "BoltzTraP2, band interpolation and Boltzmann transport, 3 runs (4 atoms, 3 bands): from 5 s (35 irreducible k-points) to 5 s (165 irreducible k-points) on 4 vCPUs (AMD EPYC), summing to 15 s.", "Together these used 7.5 vCPU-minutes."]}}